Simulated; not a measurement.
{"formula": "MoS2", "space_group": "P6_3/mmc", "property": "point defect", "of": {"defect": "N on S's site"}, "method": {"name": "r²SCAN+rVV10 supercell at one k-point, searched from several starting structures in PBEsol, relaxed in VASP, given its energies by single points in our DFT code, corrected for its size, and set against HSE06's band edges, with VASP's changes of energy in a larger supercell of 114 atoms", "program": "VASP 6.6.1 for the supercells' structures, with our DFT code for their energies, our DFT code for the band edges and the permittivity, and pydefect 0.10.1 for the correction", "known_error": "Twenty-four acceptors' levels were 0.26 eV from measured ones on average, and mostly too deep; formation energies were 0.5 eV off for Schottky and Frenkel pairs, nearly all in halides, and a like calculation of neutral oxygen vacancies was 0.8 eV off; those tests had no larger supercell, with which 21 acceptors' error fell from 0.22 to 0.16 eV. All those tests but the oxygen vacancies' had VASP's energies for the supercells, and not our DFT code's. The cells weren't relaxed again in our DFT code, which would usually change the energies only slightly."}, "notes": ["Charges from +1 to −1 were calculated, in a supercell of 54 atoms whose images lie 9.5 Å apart. There, at one mean-value k-point, away from Γ, VASP relaxed eight defect structures with PBEsol, and then, with r²SCAN+rVV10, the best at each charge that the defect held. A relaxation stops, often at its first step in the second functional, once it is predicted to gain under 4 meV more in the first or 8 meV in the second, and that gain is counted. One that runs out of steps may have up to 50 meV left. The size correction (after Kumagai and Oba) uses a static permittivity of 5.8 to 14.8 by axis.", "N₂ is taken as no richer than at 1000 K and 1 bar, and all else is at 0 K."], "caution": "Some of these results are doubtful; see the notes after them.", "values": {"host_band_gap_eV": 1.47, "stable_charges": [0, -1], "transition_levels": [{"charges": "0/-1", "above_valence_band_eV": 0.13, "below_conduction_band_eV": 1.34, "kind": "probably a shallow acceptor"}], "formation_energy_with_fermi_level_at_valence_band_top_eV": {"0": 1.79, "-1": 1.92}, "formation_energy_with_fermi_level_in_mid_gap_eV": 1.19, "growth_for_these_energies": {"favours_the_defect": "most", "chemical_potentials_from_elements_at_0_K_eV": {"N": -1.03, "S": -1.38}, "in_equilibrium_with": ["N₂ gas at 1000 K and 1 bar", "solid Mo₅N₆ (structure by analogy)"]}, "unpaired_electrons": {"0": 1, "-1": 0}}, "structure": {"cell": {"a": 3.173, "c": 12.435}, "sites": [["Mo", "2c", "1/3", "2/3", 0.25], ["S", "4f", "1/3", "2/3", 0.6249]], "relaxed_in": "r²SCAN+rVV10", "starting_structure": "a measured one from the Crystallography Open Database"}, "ground_state": {"method": "r²SCAN+rVV10", "program": "our DFT code", "energy_above_hull_meV_per_atom": 0, "magnetic_order": "none"}, "notes_on_the_results": {"notes": ["Aligned by the mean electrostatic potential, HSE06's valence-band top lies 0.28 eV below r²SCAN+rVV10's, and its conduction-band bottom 0.18 eV above r²SCAN+rVV10's, whose gap is 1.02 eV with the supercell's settings. Unless it is said below, a deep level stays put while those edges move, so its depth changes by that edge's shift.", "The formation energies and levels are from single points in our DFT code with r²SCAN+rVV10, at the same k-point, on the structures that VASP relaxed: the perfect cell's and the defect's at charges of 0 and −1. The elements' energies are our DFT code's too, as the chemical potentials are. The structures, the spins, the orbitals that decide which states count, the trapped hole's binding and the changes in the larger supercell are VASP's. So are r²SCAN's own gap and band edges above. Any other structure's energy is VASP's, plus the two codes' difference at the nearest of those charges.", "With r²SCAN+rVV10, VASP also relaxed the states that are stable or nearly so in a larger supercell, of 114 atoms whose images lie 13.8 Å apart, and corrected them likewise. That changed their energies by +0.04 eV at 0 and −0.08 eV at −1. The results include those changes, while the structures and any other state's energy are the first cell's. Counting from the valence-band top, the first cell alone gave (0/−1) at 0.25 eV. A still larger cell might move (0/−1) by up to as much again, either way.", "At a charge of 0 the hole has a wide orbital made of the band's own states, so that hole's energy is counted from the valence-band top, and moves with it from r²SCAN to HSE06.", "At a charge of −1, it has 3 Mo at 2.02 Å, where S had 3 Mo at 2.40 Å, and lies 0.5 Å off the site. At a charge of 0, with one unpaired electron and 58% of the atoms' spin on one N and three Mo, it has 3 Mo at 2.01 Å, where S had 3 Mo at 2.40 Å, and lies 0.5 Å off the site.", "These further numbers aren't settled. At a charge of 0 the search for a trapped hole found one that is bound by 0.45 eV, but only 13% of it lies on its leading atom. The distortion that traps the hole costs 0.06 eV, so that its light would peak at 0.96 eV.", "The level (0/−1) is probably shallow, since nearly all of its depth is the correction for the cell's size. Only the nearest neighbours are listed, so longer bonds may be left out.", "The remaining notes are on the crystal's structure and ground state.", "At its size, the gap in r²SCAN+rVV10 is typically 20 to 40% too narrow, by our tests, and can be under half the real one."]}, "run_times": {"this_property": ["Our DFT code, r²SCAN single point, 2 runs (6 atoms): 4 s (98 k-points) and 9 s (432 k-points) on 4 vCPUs (Intel Xeon).", "Our DFT code, r²SCAN single point with band energies, 4 runs (6 atoms): from 7 s (98 k-points, bands at 8 k-points) to 11 s (98 k-points, bands at 79 k-points) on 4 vCPUs (Intel Xeon), summing to 34 s.", "Our DFT code, HSE06 single point with band energies (6 atoms, 243 k-points, bands at 4 k-points): 47 s on 16 vCPUs (Intel Xeon).", "Our DFT code, r²SCAN DFPT Γ-point phonons, permittivity and Born charges with their ground state (6 atoms, 243 k-points, 243-point k-mesh for the density and further k-points of its own for the field's response): 12 s on 16 vCPUs (Intel Xeon).", "pydefect, finite-size charge corrections, 13 runs: 2 to 4 s each on 4 vCPUs, summing to 36 s.", "Our DFT code, r²SCAN+rVV10 single point, 3 runs (54 atoms, 1 k-point): from 22 s to 40 s (spin-polarised) on 4 vCPUs (Intel Xeon), summing to 85 s.", "Our DFT code, r²SCAN+rVV10 single point with band energies (6 atoms, 243 k-points, bands at 4 k-points): 7 s on 4 vCPUs (Intel Xeon).", "Its runs, timed or not, include those on the perfect crystal, and any on an element, but not those behind its hull of competing phases."]}}